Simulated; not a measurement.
{"formula": "SrCaMo2O8", "space_group": "I-4m2", "property": "Bader charges", "method": {"name": "r²SCAN, with Bader's analysis of the density", "program": "our DFT code", "known_error": "In our tests on over 100 crystals, our DFT code's and VASP's mean charges of an element differed by 0.01 e in the median, and by about 0.3 e at most, in perchlorates, where our DFT code's match a calculation with all the electrons."}, "notes": ["A Bader charge is not an oxidation state: in a salt it's usually smaller, and in an alloy it also counts how the atoms share the space.", "Our own script averages the atoms' charges, and gives any maximum of the density on a bond between two like atoms of a non-metal or metalloid to those atoms.", "The remaining notes are on the crystal's structure and ground state.", "In a wide-gap oxide of Ti, V, Nb, Ta, Mo or W, the gap in r²SCAN is typically 0 to 15% below the measured edge of absorption, by our tests."], "values": {"mean_charges_e": {"Sr": 1.68, "Ca": 1.68, "Mo": 2.7, "O": -1.1}, "mean_basin_volumes_Å3": {"Sr": 15.9, "Ca": 12.3, "Mo": 11.0, "O": 17.5}}, "structure": {"cell": {"a": 7.53, "c": 6.707}, "sites": [["Sr", "2a", 0, 0, 0], ["Ca", "2c", 0, 0.5, 0.25], ["Mo", "2b", 0, 0, 0.5], ["Mo", "2d", 0, 0.5, 0.75], ["O", "8i", 0.187, 0, 0.6598], ["O", "8i", 0.3184, 0, 0.084]], "relaxed_in": "r²SCAN", "starting_structure": "a calculated one from the Alexandria database"}, "ground_state": {"method": "r²SCAN", "program": "our DFT code", "energy_above_hull_meV_per_atom": 51, "magnetic_order": "none"}, "run_times": {"this_property": ["Our DFT code, r²SCAN single point with Bader charges (12 atoms, 192 k-points): 14 s on 4 vCPUs (AMD EPYC)."]}}